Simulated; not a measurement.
{"property": "capture of carriers at a defect's level", "host": "α-quartz SiO₂", "formula": "SiO2", "space_group": "P3_221", "defect": "Zr on a site of Si next to a vacancy of O", "symbol": "Zr_Si–v_O", "level": "(0/-1)", "series": ["Capture at the levels of Zr_Si–v_O in α-quartz SiO₂", "Capture at the (0/-1) level of Zr_Si in α-quartz SiO₂, alone and with a neighbouring defect", "Capture at the (0/-1) level of v_O in α-quartz SiO₂, alone and with a neighbouring defect"], "method": "Every value is calculated by DFT, and not measured, in our plane-wave PAW DFT code. Each is under its method's name: the screened hybrid HSE06; DD-r²SCAN, which is r²SCAN with a share of 1/ε∞ = 0.417 of unscreened exact exchange; the middle-range hybrid HISS; or plain r²SCAN, whose gap is too narrow. The cell has 144 sites, on r²SCAN's lattice, with one mean-value k-point and smooth cutoffs centred on 510 eV (HSE06 and HISS) and 540 eV (DD-r²SCAN and r²SCAN). Each charge's start came from a search of many sites, shapes and spins in r²SCAN and HSE06, on an earlier build. HSE06 relaxed those starts. To find two states that a downhill path joins, one charge's structure is then given the other charge and relaxed. Each method relaxed both states at those spins, and followed each along the line through the minima, with closed shells kept unpolarised. Lower electronic states were searched for at both minima's structures, and not at the other points. The points take a looser SCF tolerance than the default, which moved a test's energy by under 0.2 meV. Where the carrier leaves its orbital on the defect, the difference of the two curves is extended as a straight line. Levels have Kumagai and Oba's correction (Phys. Rev. B 89, 195205), and count from that method's own band edges. The ions beyond the cell are added, as a second vibration that a point charge displaces, to the relaxation energies, Huang–Rhys factors, light, barriers and cross-sections. Cross-sections follow Alkauskas, Yan and Van de Walle (Phys. Rev. B 90, 075202), on each method's anharmonic curves. All take HSE06's electron–phonon coupling with the bands within 26 meV of the edge, uncorrected for the cell's charge, and a point charge's Sommerfeld factor at HSE06's harmonic mean mass. That analysis is by our own code. There is no spin–orbit coupling, dispersion term, vibrational entropy or narrowing of the gap by vibrations.", "lab_check": {"result": "This kind missed most of the marks that were set before it was compared with measurements. Only its levels passed. The figures are HSE06's, mostly for Si, Ge and GaN, and no gate oxide or silicon nitride was checked.", "levels": "Passed in HSE06 and DD-r²SCAN, and missed in the other two. 55 of 57 were found, and missed by 0.13 eV on average (10% of the gap), and by up to 0.67. DD-r²SCAN's missed by 0.13, HISS's by 0.18 and r²SCAN's by 0.28. Differences within a host missed by 0.14 eV, which is 90% of their mean size, though those over 0.2 eV had the right sign in 93% of pairs. The only three in oxides (Ga₂O₃ and ZnO) were all about 0.4 eV too shallow (34 to 71% of their depth). HSE06's gaps of GaN and AlN are 8% too narrow, and the other hybrids' 5 to 16% too wide. Oxides' gaps may be further off.", "relaxation_energies": "Missed. 20 were too large by 0.17 eV on average (53% of the measured mean), as an offset and not a factor, and the other hybrids' were larger still. In GaN about 0.07 eV of that comes from how the measured ones are defined. Changes within a host were good to 28%, and those over 0.1 eV had the right sign in 96% of pairs. Ten phonon energies were 37% too low, largely as they leave out the ions beyond the cell.", "light": "Missed. All 16 energies were too low, by 0.45 eV on average (17%; DD-r²SCAN's missed by 12% and HISS's by 11%) and by up to 1.3 in ZnO, though changes over 0.2 eV within a host all had the right sign. Ten widths in GaN were within 11% on average, but their order was unreliable.", "cross_sections": "Missed badly. 30 of 44 got a value. The 16 that release under three times their relaxation energy were off by a median factor of 10, and by up to 10⁵. The other 14 were off by a median factor of about 6,000, and by up to 10¹⁰ or more, nearly all too low, as were all 7 at attractive centres.", "barriers": "Missed. The cross-sections' own had a value for only 11, which missed by 0.02 eV on average, or as much as their size. Of the 16 classical barriers on the curves, 8 were under 0.1 eV, and the rest were 0.12 to 2.3 eV. So a high barrier or a small cross-section here doesn't show that the real capture is slow."}, "known_error": "A random sample, of 69 levels of 25 defects, was repeated in HSE06 in a cell about twice as large, at one k-point. In gaps over 2 eV the levels moved by 0.3% of the gap on average, the relaxation energies by 1.5% of their mean and the barriers by 5% of theirs. In narrower gaps those were 1.3%, 7% and 27%, the last mostly in a few cases. Cross-sections typically moved under twofold, but at worst by over 10⁵ (in Ge). By the later, fuller set of those repeats, about one in nine distances between the minima, and one in seven Huang–Rhys factors, moved by 10% or more. Searching 26 crossings in all coordinates changed their barriers by about 20% of their mean, and lowered 5 by over 0.1 eV. In a small cell, VASP's HSE06 repeated 172 sums of the two relaxation energies to 0.3% of their mean in the wider gaps, and to 0.5% in the narrower. In one more it ended in another electronic state, and was 55% higher. A barrier that rests on an extended curve is rough. Searching 61 defects again, with three times the random moves, found a lower state at 7 of their 183 stable charges (4%).", "definitions": "Q is the mass-weighted distance along the straight line from the higher charge's minimum (x = 0) to the lower's (x = 1). A charge's relaxation energy is its energy at the other's structure above its own minimum. Its phonon energy is from the cell's curvature along Q about that minimum, and its Huang–Rhys factor counts the phonons in its relaxation. A barrier on the curves is the least classical energy at which the two states meet, with the carrier at its band's edge. Tunnelling or a crossing off the line can make a real activation energy far lower, and a repulsive centre's field adds to it. Marcus's is (released − λ)²/4λ, for the mean relaxation energy λ, where the two are within twofold. A capture is inverted if it releases more than the final charge's relaxation energy. Light's energies are vertical ones, between the level and that band's edge. They're given where they lie in the gap and both charges keep the carrier on the defect, and don't show that it glows. A width is at half height, for a Gaussian. It takes one vibration along the line for all those in the cell, and so is narrower than they would give wherever soft and stiff ones both take part. A cross-section is for direct capture by many phonons alone, into one final structure, and is the coefficient over √(3kT/m), with the density-of-states mass. It leaves out capture through excited or hydrogen-like states, other vibrations, Auger capture and light, so a real one can be far larger. The carrier is taken to be in its band, though many oxides trap holes by themselves. A host's atom between the sites, with an empty site beside it, has sometimes just swung aside by about 1 Å, with its bonds whole. A small v is a vacancy.", "notes_with_values_in_HSE06_unless_they_name_another_method": ["Some of these results are doubtful; see the notes after them."], "band_gap_eV": {"HSE06": 7.82, "DD-r²SCAN": 10.58, "HISS": 8.97, "r²SCAN": 6.61}, "level_above_valence_band_eV": {"HSE06": 6.76, "DD-r²SCAN": 8.45, "HISS": 7.49, "r²SCAN": 5.84}, "distance_between_the_minima_u½Å": {"HSE06": 2.23, "DD-r²SCAN": 2.34, "HISS": 2.34, "r²SCAN": 2.32}, "longest_move_of_an_atom_Å": {"HSE06": 0.19, "DD-r²SCAN": 0.2, "HISS": 0.19, "r²SCAN": 0.18}, "part_of_each_relaxation_energy_from_ions_beyond_the_cell_eV": 0.33, "states": [{"charge": 0, "net_spin_μB": 0, "structure_in_HSE06": "One Zr lies on a 4-fold site of Si, with 3 O at 1.91 to 1.92 Å. A 2-fold site of O is empty, 1.35 Å from the Zr.", "relaxation_energy_eV": {"HSE06": 1.07, "DD-r²SCAN": 1.14, "HISS": 1.12, "r²SCAN": 1.04}, "phonon_energy_meV": {"HSE06": 35, "DD-r²SCAN": 35, "HISS": 35, "r²SCAN": 33}, "Huang_Rhys_factor": {"HSE06": 24.0, "DD-r²SCAN": 26.0, "HISS": 25.0, "r²SCAN": 24.0}}, {"charge": -1, "net_spin_μB": 1, "structure_in_HSE06": "One Zr lies 0.33 Å from a 4-fold site of Si, with 3 O at 1.99 to 2.01 Å. A 2-fold site of O is empty, 1.33 Å from the Zr.", "relaxation_energy_eV": {"HSE06": 1.04, "DD-r²SCAN": 1.11, "HISS": 1.1, "r²SCAN": 1.01}, "phonon_energy_meV": {"HSE06": 35, "DD-r²SCAN": 35, "HISS": 35, "r²SCAN": 33}, "Huang_Rhys_factor": {"HSE06": 23.0, "DD-r²SCAN": 25.0, "HISS": 25.0, "r²SCAN": 23.0}}], "electron_capture": {"reaction": "Zr_Si–v_O(0) + e⁻ → Zr_Si–v_O(-1)", "centre": "neutral", "energy_released_eV": {"HSE06": 1.06, "DD-r²SCAN": 2.13, "HISS": 1.48, "r²SCAN": 0.76}, "barrier_rests_on_an_extended_curve_in": "DD-r²SCAN and HISS", "barrier_on_the_curves_eV": {"HSE06": 0.0, "HISS": 0.04, "r²SCAN": 0.02}, "Marcus's_barrier_eV": {"HSE06": 0.0, "DD-r²SCAN": 0.23, "HISS": 0.03, "r²SCAN": 0.02}, "emitted_light_eV": {"DD-r²SCAN": 1.02, "HISS": 0.38}, "its_width_at_0_K_eV": {"DD-r²SCAN": 0.6}, "absorbed_light_that_frees_the_carrier_eV": {"HSE06": 2.13, "DD-r²SCAN": 3.27, "HISS": 2.6, "r²SCAN": 1.81}, "direct_multiphonon_cross_section_at_300_K_cm²": {"HSE06": 7.6e-16, "DD-r²SCAN": 7.1e-18, "HISS": 4e-16, "r²SCAN": 5.2e-16}, "its_range_among_the_hybrids_in_decades": 2.0, "in_HSE06": {"coupling_eV_per_u½Å": 0.01, "coupling_taken_at": "Zr_Si–v_O(-1)", "Sommerfeld_factor_at_300_K": 1.0, "coefficient_at_300_K_cm³_per_s": 1.3e-08, "cross_section_cm²": {"150 K": 1.2e-15, "450 K": 5.7e-16}, "its_activation_energy_near_300_K_eV": -0.02}}, "hole_capture": {"reaction": "Zr_Si–v_O(-1) + h⁺ → Zr_Si–v_O(0)", "centre": "attractive", "energy_released_eV": {"HSE06": 6.76, "DD-r²SCAN": 8.45, "HISS": 7.49, "r²SCAN": 5.84}, "barrier_on_the_curves_eV": {"HSE06": "over 2.5", "DD-r²SCAN": "over 2.5", "HISS": "over 2.5", "r²SCAN": "over 2.5"}, "Marcus's_barrier_eV": {"HSE06": "over 2.5", "DD-r²SCAN": "over 2.5", "HISS": "over 2.5", "r²SCAN": "over 2.5"}, "emitted_light_eV": {"HSE06": 5.69, "DD-r²SCAN": 7.31, "HISS": 6.37, "r²SCAN": 4.8}, "its_width_at_0_K_eV": {"HSE06": 0.61, "DD-r²SCAN": 0.62, "HISS": 0.62, "r²SCAN": 0.6}, "absorbed_light_that_frees_the_carrier_eV": {"HSE06": 7.81, "DD-r²SCAN": 9.56, "HISS": 8.59}, "doubts_on_the_cross_section": "In HSE06 the capture releases over three times its relaxation energy, where one vibration gives far too little, and other routes usually take over. An attractive centre often captures much faster through its hydrogen-like states.", "direct_multiphonon_cross_section_at_300_K_cm²": {"HSE06": "under 1e-24", "DD-r²SCAN": "under 1e-24", "HISS": "under 1e-24", "r²SCAN": "under 1e-24"}, "in_HSE06": {"coupling_eV_per_u½Å": 0.013, "coupling_taken_at": "Zr_Si–v_O(0)", "Sommerfeld_factor_at_300_K": 63.0}}, "agreement_between_methods": {"the_level_lies": {"in the gap's upper half": "HSE06, DD-r²SCAN, HISS and r²SCAN"}, "the_lower_barrier_on_the_curves_is": {"the electron's": "HSE06, DD-r²SCAN, HISS and r²SCAN"}, "the_electron's_capture_is": {"inverted": "HSE06, DD-r²SCAN and HISS", "not inverted": "r²SCAN"}, "the_hole's_capture_is": {"inverted": "HSE06, DD-r²SCAN, HISS and r²SCAN"}, "range_of_λ_among_the_hybrids_as_percent_of_its_mean": 6}, "atoms_in_HSE06": {"orbital_that_takes_the_carrier": "By Löwdin's projections at x = 0.5 and one k-point, which can make like atoms differ, it has 73% on Zr1 (mostly d) and 9% on Si1 (mostly p), and 0% on the half of the atoms that is furthest from the defect.", "bonds_and_near_distances_that_change_most_Å_from_0_to_-1": ["Si1–Zr1 2.767 → 2.666", "O2–Zr1 1.911 → 2.008", "O1–Zr1 1.906 → 1.987", "O3–Zr1 1.924 → 1.987", "Si1–O4 1.641 → 1.677", "Si1–O6 1.644 → 1.679", "Si1–O5 1.651 → 1.679"], "shortest_distances_between_a_vacancy's_neighbours_Å": ["Si–Zr 2.77 → 2.67 (3.06 in the perfect crystal)"], "columns": "atom | place at x = 0, in Å from the defect's middle | move to x = 1, in Å | moments at x = 0 and 1, in μB | Bader charges likewise", "nearest_atoms": ["Zr1 | -0.62 -0.04 -0.27 | 0.01 0.02 0.04 | 0.00 0.66 | 2.50 2.10", "Si1 | 1.58 -0.40 1.38 | -0.05 0.05 -0.04 | 0.00 0.12 | 2.04 1.85", "O1 | -1.90 -0.68 1.00 | 0.01 -0.16 0.06 | 0.00 0.03 | -1.47 -1.53", "O2 | -0.63 -1.35 -1.66 | -0.18 -0.03 -0.02 | 0.00 0.04 | -1.48 -1.55", "O3 | -1.28 1.57 -1.07 | 0.10 0.08 -0.06 | 0.00 0.01 | -1.49 -1.54", "O4 | 3.09 -0.67 0.79 | 0.02 0.04 0.06 | 0.00 0.01 | -1.68 -1.69", "O5 | 1.13 -1.83 2.06 | -0.02 0.01 -0.03 | 0.00 0.01 | -1.68 -1.68", "O6 | 1.73 0.65 2.64 | 0.04 -0.04 0.06 | 0.00 0.01 | -1.68 -1.69"]}, "curves_in_HSE06": {"columns": "x | Q in u½Å | the cell's energy in eV above its own minimum, of Zr_Si–v_O(0) | of Zr_Si–v_O(-1). Brackets mark a point that the curve leaves out, as one charge's electrons are changing their state there or before it, and a dash one that wasn't obtained.", "points": ["-1.91 | -4.26 | 2.592 | –", "-1.39 | -3.10 | 1.394 | –", "-0.91 | -2.02 | 0.597 | –", "-0.44 | -0.97 | 0.139 | (1.345)", "0.00 | 0.00 | 0.000 | 0.711", "0.25 | 0.56 | 0.046 | 0.405", "0.50 | 1.11 | 0.184 | 0.182", "0.75 | 1.67 | 0.415 | 0.046", "1.00 | 2.23 | 0.737 | 0.000", "1.44 | 3.20 | 1.520 | 0.142", "1.90 | 4.24 | 2.643 | 0.600", "2.38 | 5.29 | 4.098 | 1.398", "2.88 | 6.41 | 5.956 | 2.596"]}, "host_crystal": {"primitive_cell_Å": ["4.9192 0.0000 0.0000", "-2.4596 4.2602 0.0000", "0.0000 0.0000 5.4160"], "supercell_matrix": [[-2, 1, 0], [-2, -3, 0], [2, 1, 2]], "nearest_image_Å": 13, "means_over_directions_in_r²SCAN": {"optical_permittivity": 2.4, "static_permittivity": 4.5, "mean_longitudinal_optical_phonon_meV": 124}, "masses_of_one_band_and_valley_in_HSE06": {"electron": {"density_of_states": 0.49, "harmonic_mean": 0.49}, "hole": {"density_of_states": 4.2, "harmonic_mean": 3.0}}}, "notes_on_the_results": {"notes_with_values_in_HSE06_unless_they_name_another_method": ["A level that involves a strongly relaxed state can depend on the cell. "]}, "run_times": ["HSE06 relaxation and search for lower electronic states in our DFT code, 2 runs (143 atoms): 134 to 316 s each on 32 vCPUs (AMD EPYC).", "HSE06 relaxation and search for lower electronic states in our DFT code (143 atoms): 18 s on one H100.", "HSE06 in our DFT code: both charges' relaxations, the points of both curves, and the searches for lower electronic states (143 atoms): 126 s on one H100.", "HSE06 relaxation of the perfect supercell, and band edges in the primitive cell, in our DFT code (144 atoms): 15 s on one H200.", "HSE06 electron–phonon couplings with the band edges in our DFT code (143 atoms): 113 s on one H100.", "DD-r²SCAN in our DFT code: both charges' relaxations, the points of both curves, and the searches for lower electronic states (143 atoms): 200 s on one H100.", "DD-r²SCAN relaxation of the perfect supercell, and band edges in the primitive cell, in our DFT code (144 atoms): 14 s on one H200.", "HISS in our DFT code: both charges' relaxations, the points of both curves, and the searches for lower electronic states (143 atoms): 175 s on one H100.", "HISS relaxation of the perfect supercell, and band edges in the primitive cell, in our DFT code (144 atoms): 24 s on one H200.", "r²SCAN in our DFT code: both charges' relaxations, the points of both curves, and the searches for lower electronic states (143 atoms): 596 s on 32 vCPUs (AMD EPYC 9755).", "r²SCAN relaxation of the perfect supercell, and band edges in the primitive cell, in our DFT code (144 atoms): 10 s on 32 vCPUs (AMD EPYC)."]}